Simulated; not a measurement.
{"formula": "GdTaO4", "space_group": "C2/c", "property": "core-level binding energy in X-ray photoemission", "of": {"line": "O 1s"}, "method": {"name": "HSE06 without the valence electrons' spin–orbit coupling, with a core electron taken out of one atom in a supercell of 72 atoms, and the valence electrons relaxed (ΔSCF)", "program": "dft", "known_error": "In our tests without moments, this calculation in HSE06 missed 25 measured lines of B to Ti by 0.45 eV on average, mostly on the low side."}, "notes": ["The spins were started in the crystal's antiferromagnetic order.", "The hole leaves the supercell charged. The DFT code adds 0.44 eV for its periodic images, with the electrons' permittivity of 4.7 to 5.2 that it gives in PBEsol.", "Counted from the valence band's top, an energy tells as much of that top as of the atom's charge, and a spectrum that is counted from the Fermi level would lie higher.", "The sites of O are numbered as the structure lists them, and a value without a site is the mean over its atoms.", "The energies are the calculation's own, with no measured line to set their scale. In the supercell, the DFT code's search for a lower state of the electrons was off. Satellites, vibrations and surfaces are left out.", "The remaining notes are on the crystal's structure and ground state.", "In a wide-gap oxide of Ti, V, Nb, Ta, Mo or W, the gap in r²SCAN is typically 0 to 15% below the measured edge of absorption, by our tests.", "r²SCAN can choose the wrong magnetic order, or give one to a crystal that really has none."], "values": {"binding_energy_from_the_valence_band_top_eV": 526.44, "binding_energy_from_the_valence_band_top_by_site_eV": {"O1": 526.32, "O2": 526.56}, "counted_from": "the valence band's top"}, "structure": {"cell": {"a": 7.053, "b": 11.089, "c": 5.087, "beta": 130.35}, "sites": [["Gd", "4e", 0, 0.1317, 0.25], ["Ta", "4e", 0, 0.6006, 0.25], ["O", "8f", 0.1547, 0.2916, 0.6608], ["O", "8f", 0.2394, 0.4685, 0.2074]], "relaxed_in": "r²SCAN", "starting_structure": "a calculated one from the Materials Project"}, "ground_state": {"method": "r²SCAN", "program": "dft", "energy_above_hull_meV_per_atom": 0, "magnetic_order": "antiferromagnetic"}, "notes_on_the_results": {"notes": ["The same calculation in plain r²SCAN gives a mean of 527.84 eV. Part of that difference is the core's own, and alike in all of the element's crystals."]}, "run_times": {"this_property": ["HSE06 single point (12 atoms, 36 k-points, spin-polarised): 31 s on 16 vCPUs (AMD EPYC).", "PBEsol DFPT permittivity and Born charges with their ground state (12 atoms, 60 k-points, 72-point k-mesh for the field's response in a reduced basis, 192-point k-mesh for the sum of the electric susceptibility, spin-polarised): 86 s on 16 vCPUs (AMD EPYC).", "pydefect, image-charge correction: 2 s on 4 vCPUs (AMD EPYC).", "HSE06 ΔSCF core-level binding energy from a ground state and a core-hole run, 2 runs (72 atoms, 6 k-points, spin-polarised): 26 to 29 min each on 32 vCPUs (AMD EPYC).", "r²SCAN single point (12 atoms, 36 k-points, spin-polarised): 10 s on 4 vCPUs (AMD EPYC).", "r²SCAN ΔSCF core-level binding energy from a ground state and a core-hole run, 2 runs (72 atoms, 6 k-points, spin-polarised): 2.2 to 2.4 min each on 16 vCPUs (AMD EPYC).", "Together these used 31 vCPU-hours."]}}